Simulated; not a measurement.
{"formula": "Ti2VSbN", "space_group": "Cmcm", "property": "relaxed structure and formation energy", "method": {"name": "r²SCAN", "program": "dft", "known_error": "On magnetic metals in our tests, it missed measured formation enthalpies by 0.08 eV per atom and volumes by 2% on average. Its competing phases and elements may have used any of our builds. Put on one zero, their energies agreed within 0.13 meV per atom in nine of ten, but about one magnetic run in fifty ended in another state."}, "notes": ["A learned potential took the relaxation's first steps, and DFT finished it. No distortion of lower symmetry was looked for, except any that an order of spins or orbitals brings, so the crystal may be unstable against one.", "The values with spin–orbit coupling rest on a further run, with no atom moved and the spins started along c. All the others leave it out.", "The hull is built from a list of measured and predicted phases of these elements, in the same method. Most of those were relaxed by a learned potential and then loosely by DFT, which in a few left the potential's cell as it was.", "In our tests the cohesive energies of 22 transition metals missed by 0.4 eV per atom on average, and a compound carries its elements' errors in proportion.", "The states at the Fermi level are averaged over about 0.1 eV.", "Our list of phases has no other structure of this formula, so none was compared.", "r²SCAN can give a metal moments that are too large, or that the real one lacks, and can choose the wrong order."], "structure": {"cell": {"a": 3.103, "b": 11.877, "c": 7.899}, "sites": [["Ti", "8f", 0, 0.3879, 0.0551], ["V", "4c", 0, 0.0374, 0.25], ["Sb", "4c", 0, 0.7337, 0.25], ["N", "4a", 0, 0, 0]], "relaxed_in": "r²SCAN", "before_relaxation": {"source": "a calculated one, made by putting other elements into a structure from the Materials Project or the Crystallography Open Database and relaxing it with the learned potential PET-OMat", "space_group": "Cmcm", "cell": {"a": 3.17, "b": 11.832, "c": 7.828}, "sites": [["Ti", "8f", 0, 0.3894, 0.0542], ["V", "4c", 0, 0.0377, 0.25], ["Sb", "4c", 0, 0.7334, 0.25], ["N", "4a", 0, 0, 0]]}}, "values": {"formation_energy_eV_per_atom": -0.976, "energy_above_hull_meV_per_atom": 80, "cohesive_energy_eV_per_atom": 5.25, "band_gap_eV": 0.0, "states_at_fermi_level_per_eV_per_atom": 0.55, "unenhanced_sommerfeld_coefficient_mJ_per_K2_per_mol_of_atoms": 1.3, "density_g_per_cm3": 6.44, "volume_Å3_per_atom": 14.56, "magnetic_order": "antiferromagnetic", "kind_of_order_is_decided_in_this_method": true, "net_moment_μB_per_formula_unit": 0.0, "formation_energy_with_spin_orbit_eV_per_atom": -0.975, "band_gap_with_spin_orbit_eV": 0.0, "states_at_fermi_level_with_spin_orbit_per_eV_per_atom": 0.55, "dimensions_of_bonding": 3, "is_polar": false, "nearest_neighbours_Å": {"V–N": 2.02, "Ti–N": 2.09, "V–Sb": 2.8}, "neighbours": {"Ti": "2 N at 2.09 Å (96° apart), 4 Ti (1 at 2.80, 1 at 3.08 and 2 at 3.10 Å), 3 Sb (1 at 2.81 and 2 at 2.85 Å) and 4 V (2 at 2.82 and 2 at 3.00 Å)", "V": "2 N at 2.02 Å (155° apart), 2 Sb at 2.80 Å, 8 Ti (4 at 2.82 and 4 at 3.00 Å) and 2 V at 3.10 Å", "Sb": "2 V at 2.80 Å, 6 Ti (2 at 2.81 and 4 at 2.85 Å) and 2 Sb at 3.10 Å", "N": "2 V at 2.02 Å and 4 Ti at 2.09 Å [NV₂Ti₄ octahedron, angles 84 to 96°]"}, "lowest_mixture_of_other_formulas": [{"formula": "Ti6N5", "space_group": "C2/m", "share_of_atoms": 0.44, "formation_energy_eV_per_atom": -1.854, "structure_is_from": "Alexandria"}, {"formula": "V3Sb", "space_group": "Pm-3n", "share_of_atoms": 0.267, "formation_energy_eV_per_atom": -0.278, "structure_is_from": "the Materials Project"}, {"formula": "Ti10Sb7", "space_group": "P-31m", "share_of_atoms": 0.151, "formation_energy_eV_per_atom": -0.566, "structure_is_by_analogy": true}, {"formula": "TiSb", "space_group": "P6_3/mmc", "share_of_atoms": 0.142, "formation_energy_eV_per_atom": -0.567, "structure_is_from": "the Materials Project"}], "energy_above_that_mixture_meV_per_atom": 80}, "notes_on_the_results": {"notes": ["The formation energy is relative to ω-Ti (lower in r²SCAN than its usual form), bcc V, rhombohedral Sb and N₂ molecules."]}, "run_times": {"relaxation_and_ground_state": ["The learned potential PET-OMat, first guess at the structure, which DFT may not use (10 atoms): 8 s on 4 vCPUs (AMD EPYC).", "r²SCAN single point, 8 runs (10 atoms): from 11 s (81 k-points, spin-polarised) to 26 s (270 k-points, spin-polarised, light settings) on 4 vCPUs (AMD EPYC), summing to 2.4 min.", "r²SCAN single point, 11 runs (spin-polarised): from 14 s (20 atoms, 144 k-points, light settings) to 41 s (20 atoms, 320 k-points) on 16 vCPUs (AMD EPYC), summing to 4.3 min.", "r²SCAN relaxation, 8 runs (spin-polarised): from 19 s (10 atoms, 288 k-points, 5 steps) to 41 s (20 atoms, 144 k-points, 6 steps) on 16 vCPUs (AMD EPYC), summing to 4.3 min.", "r²SCAN single point, 2 runs (20 atoms, spin-polarised, light settings): 1.9 min (144 k-points) and 5.1 min (162 k-points) on 16 vCPUs (AMD EPYC).", "r²SCAN single point with band energies (20 atoms, 320 k-points, bands at 260 k-points, spin-polarised): 83 s on 16 vCPUs (AMD EPYC).", "r²SCAN single point with density of states (20 atoms, 72 k-points, 576-point k-mesh for the density of states, spin-polarised): 34 s on 16 vCPUs (AMD EPYC).", "r²SCAN+SOC single point with density of states (20 atoms, 72 k-points, 576-point k-mesh for the density of states): 2.8 min on 16 vCPUs (AMD EPYC).", "Together these used 5.6 vCPU-hours."]}}